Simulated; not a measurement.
{"material": "amorphous C₇₈H₂₂ at 2.661 g/cm³", "family": "covalent amorphous films", "design": {"base": "C", "second": "H", "second_percent": 22, "third": null, "third_percent": 0, "fourth": null, "fourth_percent": 0, "packing": 89}, "nominal_atomic_percent": {"C": 78.0, "H": 22.0}, "method": "One cell of this glass, which learned potentials quenched from the melt and DFT then relaxed. One cell's values scatter about the glass's. Springs hindered gas molecules from forming while it was hot, and where there is Si they also hinder any O from bonding to C or H. The density is an input. So fast a quench leaves far more dangling bonds than a real film has, and the composition may really crystallise or unmix. VASP then calculated the cells in r²SCAN+rVV10 at one k-point, without spin. A learned potential proposes how the ions follow a strain or a field, and directions in which it slides are pinned. That can leave one cell's modulus a fifth too high. The moduli are Voigt's averages, an upper bound. Neighbours are counted within 0.4 Å of the sum of their covalent radii but not across four-membered rings, and their means are over the atoms other than hydrogen. The mean bond length averages each kind of bond's median, and leaves out bonds to hydrogen. The formation energy is from the elements' crystals and molecules, with no correction. The electrons' responses are plain r²SCAN's. The spectrum is of independent electrons on a finer mesh, with the empty bands raised by HSE06's shift. The index is at 633 nm, from ε∞ in a finite field, with that spectrum's dispersion.", "check_against_measurements": {"summary": "Against measurements on deposited films, at their measured densities, this method's mean error, and its root-mean-square error in a change, were: Young's modulus 15% high and 31% (9 cases, and 4 with no value); index 31% high and 76% (10 cases, and 7 with no value); dielectric constant κ 4% low and 23% (13 cases, and 1 with no value). Over amorphous materials of all sorts, they were 1% high and 2% for 50 bond lengths, and 1% high and 13% for 53 coordination numbers. The index did no better than predicting no change. No formation energy or thermal conductivity was compared.", "properties": {"Young's modulus": {"bar": "missed, with an error in a change of 31%, against a bar of 22% and 143% for predicting no change", "least_change_taken_as_resolved": "37%"}, "dielectric constant κ": {"bar": "missed, with an error in a change of 23%, against a bar of 15% and 40% for predicting no change", "least_change_taken_as_resolved": "27%"}, "mean bond length": {"bar": "missed, with an error in a change of 2.7% among films, against a bar of 2% and 22% for predicting no change", "least_change_taken_as_resolved": "4%"}, "mean coordination number": {"bar": "missed, with an error in a change of 13% (15% among films), against a bar of 10% and 69% for predicting no change", "least_change_taken_as_resolved": "17%"}}, "failed": {"refractive index": "an error in a change of 76%, against a bar of 3.5% and 18% for predicting no change"}}, "atoms_in_the_cell": {"C": 92, "H": 26}, "density_g_per_cm3": 2.661, "youngs_modulus_gpa": 502.27, "mean_coordination": 3.62, "mean_bond_length_angstrom": 1.504, "formation_energy_ev_per_atom": 0.388, "pressure_gpa": 12.719, "bulk_modulus_gpa": 276.528, "shear_modulus_gpa": 209.756, "failures": [], "structure_from_the_learned_potential": {"cubic_cell_side_angstrom": 8.904, "positions_angstrom": {"C": [[7.41, 6.481, 8.347], [5.855, 2.186, 2.55], [6.364, 4.088, 5.618], [7.777, 7.206, 3.805], [8.719, 8.761, 7.819], [1.857, 6.587, 7.749], [6.195, 3.796, 4.15], [0.682, 3.068, 2.939], [7.891, 1.133, 7.582], [7.135, 0.927, 6.294], [0.88, 6.831, 6.668], [6.791, 4.177, 0.963], [8.491, 5.678, 2.156], [8.638, 3.201, 5.227], [6.919, 2.952, 1.94], [7.778, 7.886, 8.703], [7.52, 8.835, 5.381], [2.633, 1.689, 0.101], [5.497, 5.165, 7.806], [0.869, 8.712, 0.063], [6.533, 8.534, 8.903], [2.315, 1.988, 7.575], [1.795, 4.005, 1.193], [0.111, 2.2, 0.549], [3.788, 6.238, 5.644], [3.119, 2.595, 2.543], [8.543, 3.251, 3.856], [5.201, 1.581, 4.854], [2.947, 1.254, 6.654], [4.058, 0.912, 4.338], [5.682, 1.2, 6.184], [0.961, 2.638, 5.752], [3.78, 0.255, 7.294], [2.884, 5.119, 5.988], [5.22, 1.556, 0.326], [6.831, 7.92, 4.567], [2.574, 5.218, 7.494], [2.691, 7.023, 3.745], [3.785, 1.185, 2.771], [5.448, 7.437, 4.526], [6.061, 6.22, 2.401], [6.362, 3.849, 8.389], [5.014, 1.424, 1.904], [1.28, 6.868, 3.486], [4.894, 8.828, 6.402], [5.442, 7.672, 0.115], [8.835, 4.775, 7.583], [5.775, 5.425, 1.182], [7.426, 6.395, 2.735], [0.444, 3.441, 1.423], [8.256, 4.676, 1.093], [1.328, 4.229, 7.681], [7.311, 6.27, 6.84], [5.069, 6.745, 3.21], [4.372, 8.411, 4.989], [5.191, 2.957, 8.795], [6.092, 5.509, 6.38], [7.568, 3.445, 6.08], [2.225, 2.736, 4.892], [6.007, 6.252, 8.814], [1.916, 7.509, 8.742], [1.176, 2.817, 7.216], [8.52, 5.53, 8.797], [3.69, 6.529, 2.926], [4.069, 3.712, 0.341], [0.046, 8.56, 5.193], [2.804, 1.347, 5.164], [8.665, 8.277, 1.03], [3.976, 4.947, 8.285], [3.291, 3.765, 5.415], [1.985, 5.252, 1.733], [6.007, 2.283, 3.993], [8.047, 0.449, 1.96], [8.685, 2.408, 7.956], [3.195, 7.486, 5.054], [7.702, 1.683, 1.161], [3.266, 5.997, 1.593], [2.917, 2.978, 0.984], [2.988, 7.417, 0.87], [4.284, 5.148, 0.873], [1.335, 1.123, 0.65], [6.673, 1.045, 0.063], [0.925, 5.912, 2.474], [4.178, 8.177, 0.421], [5.118, 6.306, 5.572], [0.193, 7.485, 4.153], [8.633, 5.827, 6.475], [3.974, 0.681, 8.775], [7.366, 3.724, 3.244], [0.556, 8.274, 6.59], [1.937, 2.815, 3.407], [7.783, 3.569, 7.527]], "H": [[3.207, 8.241, 7.352], [3.115, 0.407, 2.444], [8.733, 0.671, 2.773], [1.442, 4.124, 8.76], [7.022, 1.902, 4.224], [7.146, 0.033, 2.396], [0.455, 6.137, 0.147], [2.427, 7.923, 5.653], [2.058, 0.651, 4.797], [5.382, 4.34, 3.685], [5.534, 8.045, 6.782], [3.918, 4.003, 4.571], [0.106, 7.482, 1.636], [5.381, 1.937, 6.945], [3.872, 3.314, 2.868], [1.499, 8.794, 6.698], [0.493, 0.55, 4.759], [3.892, 3.239, 6.147], [1.957, 5.302, 5.453], [7.664, 4.726, 3.036], [5.531, 3.571, 6.086], [0.711, 1.586, 5.737], [8.711, 5.416, 5.478], [2.562, 7.996, 1.688], [1.413, 6.665, 5.757], [1.462, 0.954, 1.718]]}}, "structure_relaxed_by_dft": {"cubic_cell_side_angstrom": 8.904, "positions_angstrom": {"C": [[7.416, 6.514, 8.359], [5.843, 2.191, 2.587], [6.384, 4.1, 5.63], [7.796, 7.205, 3.758], [8.817, 8.759, 7.756], [1.876, 6.574, 7.725], [6.184, 3.797, 4.174], [0.657, 3.061, 2.927], [8.155, 1.121, 7.333], [7.224, 0.858, 6.32], [0.9, 6.8, 6.637], [6.789, 4.176, 0.954], [8.519, 5.681, 2.124], [8.649, 3.252, 5.216], [6.899, 2.955, 1.946], [7.791, 7.942, 8.687], [7.537, 8.645, 5.457], [2.621, 1.701, 0.1], [5.508, 5.155, 7.814], [0.913, 8.705, 0.032], [6.516, 8.592, 8.889], [2.321, 2.009, 7.572], [1.801, 3.981, 1.221], [0.092, 2.179, 0.517], [3.788, 6.231, 5.657], [3.097, 2.574, 2.55], [8.539, 3.319, 3.848], [5.258, 1.574, 4.908], [2.978, 1.295, 6.663], [4.047, 0.916, 4.39], [5.792, 1.089, 6.031], [0.963, 2.649, 5.727], [3.829, 0.307, 7.307], [2.886, 5.101, 5.985], [5.129, 1.513, 0.47], [6.844, 7.864, 4.557], [2.573, 5.208, 7.487], [2.706, 7.009, 3.742], [3.767, 1.182, 2.84], [5.446, 7.421, 4.514], [6.071, 6.211, 2.395], [6.386, 3.835, 8.411], [4.958, 1.451, 1.979], [1.304, 6.864, 3.462], [4.94, 8.833, 6.414], [5.405, 7.666, 0.076], [8.806, 4.786, 7.561], [5.79, 5.418, 1.182], [7.445, 6.398, 2.693], [0.428, 3.426, 1.403], [8.258, 4.659, 1.08], [1.313, 4.233, 7.669], [7.3, 6.325, 6.852], [5.084, 6.747, 3.197], [4.37, 8.405, 4.996], [5.152, 2.872, 8.65], [6.085, 5.537, 6.41], [7.59, 3.498, 6.073], [2.221, 2.734, 4.874], [6.009, 6.256, 8.823], [1.94, 7.493, 8.72], [1.184, 2.832, 7.192], [8.518, 5.537, 8.788], [3.71, 6.517, 2.925], [4.056, 3.734, 0.353], [0.073, 8.5, 5.177], [2.812, 1.358, 5.171], [8.682, 8.294, 0.994], [3.964, 4.911, 8.292], [3.293, 3.781, 5.342], [2.002, 5.225, 1.74], [6.041, 2.308, 4.018], [8.098, 0.458, 1.953], [8.691, 2.397, 7.923], [3.202, 7.474, 5.056], [7.66, 1.681, 1.157], [3.278, 5.973, 1.603], [2.912, 2.969, 0.988], [2.982, 7.377, 0.873], [4.304, 5.108, 0.902], [1.333, 1.123, 0.634], [6.504, 0.986, 0.331], [0.941, 5.899, 2.453], [4.175, 8.137, 0.431], [5.12, 6.297, 5.58], [0.217, 7.475, 4.11], [8.62, 5.854, 6.458], [3.963, 0.677, 8.814], [7.341, 3.753, 3.239], [0.636, 8.236, 6.541], [1.903, 2.782, 3.39], [7.776, 3.565, 7.534]], "H": [[3.232, 8.298, 7.353], [3.109, 0.386, 2.505], [8.832, 0.704, 2.72], [1.394, 4.115, 8.738], [7.052, 1.906, 4.186], [7.23, 0.033, 2.446], [0.476, 6.114, 0.132], [2.435, 7.914, 5.646], [2.054, 0.653, 4.834], [5.358, 4.344, 3.728], [5.522, 8.02, 6.826], [3.832, 4.091, 4.458], [0.087, 7.479, 1.594], [4.79, 2.611, 7.653], [3.83, 3.318, 2.872], [1.575, 8.757, 6.639], [0.404, 0.536, 4.729], [3.995, 3.248, 5.972], [1.955, 5.275, 5.446], [7.526, 4.762, 3.008], [5.592, 3.549, 6.136], [0.694, 1.596, 5.709], [8.659, 5.461, 5.449], [2.554, 7.956, 1.693], [1.422, 6.602, 5.729], [1.466, 0.958, 1.703]]}}, "run_times": ["melt and quenches on learned NEPs in LAMMPS, and an anneal on PET-MAD-S 1.6, 6 runs (118 to 119 atoms): 7,493 to 7,806 s each on 4 vCPUs (AMD EPYC).", "r²SCAN+rVV10 relaxation in VASP, 5 runs (118 to 119 atoms): 217 to 1,357 s each on 16 vCPUs (AMD EPYC, Intel Xeon).", "r²SCAN response to a field in VASP, 2 runs (118 atoms): 1,242 to 1,272 s each on 16 vCPUs (AMD EPYC).", "r²SCAN+rVV10 force constants in VASP, 2 runs (118 atoms): 485 to 527 s each on 16 vCPUs (AMD EPYC).", "r²SCAN+rVV10 elastic constants in VASP, 5 runs (118 to 119 atoms): 391 to 912 s each on 16 vCPUs (AMD EPYC, Intel Xeon).", "HSE06 levels in VASP, 3 runs (118 atoms): 51 to 102 s each on 16 vCPUs (AMD EPYC, Intel Xeon).", "r²SCAN optical spectrum in VASP, 3 runs (118 atoms): 319 to 468 s each on 16 vCPUs (AMD EPYC).", "r²SCAN response to a field in VASP, with no result: 87 s on 16 vCPUs (AMD EPYC)."]}